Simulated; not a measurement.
{"formula": "RbTlFeCl4", "space_group": "P-1", "property": "electric field gradients and quadrupole couplings", "method": {"name": "r²SCAN+U+rVV10 (U = 2.5 eV on Fe)", "program": "dft", "known_error": "In our tests on 74 crystals, none a known magnet or with a U, 83 quadrupole couplings lay typically 10% from the measured ones, but small ones can be far off, and in four salts with nearly degenerate d orbitals Fe's Mössbauer splittings were mostly 1.6 to 3 times too large."}, "notes": ["The gradients are for atoms at rest. Vzz is the tensor's principal value of largest size. A coupling is the size of eQVzz/h, for the isotope's tabulated quadrupole moment Q (Stone, IAEA, INDC(NDS)-0833, 2021). A site's number counts its element's sites in the structure's order.", "Spin–orbit coupling is left out, which can move the gradients at and beside Tl. In our tests it moved some heavy elements' by next to nothing, and Bi's in Bi₂Se₃ by over half.", "We haven't compared a gradient at Tl with measurement, so the known error doesn't cover it.", "The gradients are those of the magnetic state, whose order, uneven filling of the orbitals or slight distortion can give a site a gradient or an asymmetry that the structure's symmetry forbids. Where it makes a site's atoms differ, the largest is given. An NQR line leaves out the hyperfine field of that order, which would split it.", "The remaining notes are on the crystal's structure and ground state.", "In our tests on five chlorides and bromides, the gap in r²SCAN with a U was up to 1.5 eV too narrow.", "r²SCAN+U+rVV10 can choose the wrong magnetic order, or give one to a crystal that really has none.", "With a U, an order of the d orbitals can distort a crystal far more than it really does."], "caution": "The crystal's structure or ground state is in some doubt; see the notes after the results.", "values": {"sites": {"Rb": {"Vzz_1e21_V_per_m2": -3.74, "asymmetry": 0.27, "isotope": "87Rb", "quadrupole_coupling_size_MHz": 12.1, "highest_NQR_line_MHz": 6.1}, "Tl": {"Vzz_1e21_V_per_m2": -2.75, "asymmetry": 0.5}, "Fe": {"Vzz_1e21_V_per_m2": 18.6, "asymmetry": 0.12}, "Cl1": {"Vzz_1e21_V_per_m2": 4.79, "asymmetry": 0.09, "Vzz_axis": "towards a neighbouring Fe", "isotope": "35Cl", "quadrupole_coupling_size_MHz": 9.46, "highest_NQR_line_MHz": 4.74}, "Cl2": {"Vzz_1e21_V_per_m2": 5.6, "asymmetry": 0.21, "Vzz_axis": "towards a neighbouring Fe", "isotope": "35Cl", "quadrupole_coupling_size_MHz": 11.1, "highest_NQR_line_MHz": 5.57}, "Cl3": {"Vzz_1e21_V_per_m2": 7.2, "asymmetry": 0.14, "Vzz_axis": "towards a neighbouring Fe", "isotope": "35Cl", "quadrupole_coupling_size_MHz": 14.2, "highest_NQR_line_MHz": 7.14}, "Cl4": {"Vzz_1e21_V_per_m2": 8.37, "asymmetry": 0.45, "Vzz_axis": "towards a neighbouring Fe", "isotope": "35Cl", "quadrupole_coupling_size_MHz": 16.5, "highest_NQR_line_MHz": 8.55}}}, "structure": {"cell": {"a": 6.801, "b": 7.006, "c": 9.112, "alpha": 90.89, "beta": 110.19, "gamma": 90.76}, "sites": [["Rb", "2i", 0.1927, 0.2507, 0.0313], ["Tl", "2i", 0.3014, 0.2464, 0.5842], ["Fe", "2i", 0.2046, 0.7446, 0.7711], ["Cl", "2i", 0.0208, 0.9991, 0.2925], ["Cl", "2i", 0.0315, 0.5084, 0.2914], ["Cl", "2i", 0.3554, 0.742, 0.0428], ["Cl", "2i", 0.4324, 0.7783, 0.639]], "relaxed_in": "r²SCAN+U+rVV10 (U = 2.5 eV on Fe)", "starting_structure": "a calculated one from the Alexandria database"}, "ground_state": {"method": "r²SCAN+U+rVV10", "program": "dft", "energy_above_hull_meV_per_atom": 51, "magnetic_order": "antiferromagnetic"}, "notes_on_the_results": {"notes": ["By Löwdin's projections, Cl2's p orbital along the axis of Vzz holds 1.82 electrons, and the two across it 1.89 each on average; Cl3's p orbital along the axis of Vzz holds 1.80 electrons, and the two across it 1.94 each on average; Cl4's p orbital along the axis of Vzz holds 1.77 electrons, and the two across it 1.91 each on average. These counts move charge from anions to cations, so they compare only between sites with like neighbours, and to about 0.03 electron. In our tests an imbalance of under 0.2 electron followed the gradient poorly.", "The remaining notes are on the crystal's structure and ground state.", "The crystal's relaxation began in space group P2_1/m with 14 atoms in the primitive cell, and didn't keep that symmetry.", "The electrons with a U may settle in several states, and this is the lowest that a search found in this cell."]}, "run_times": {"this_property": ["r²SCAN+U+rVV10 single point with electric field gradients (28 atoms, 48 k-points, spin-polarised): 3.4 min on 16 vCPUs (Intel Xeon).", "r²SCAN+U+rVV10 single point (28 atoms, 48 k-points, spin-polarised): 3.1 min on 16 vCPUs (Intel Xeon).", "Together these used 1.7 vCPU-hours."]}}